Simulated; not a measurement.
{"formula": "Cu2GaAlSe2S2", "space_group": "C2", "property": "point defect", "of": {"defect": "Mg on Al's site"}, "method": {"name": "r²SCAN supercell at one k-point, searched from several starting structures in PBEsol, corrected for its size, and set against HSE06's band edges", "program": "VASP 6.6.1, with our DFT code for the band edges and the permittivity, and pydefect 0.10.1 for the correction", "known_error": "Twenty-four acceptors' levels were 0.26 eV from measured ones on average, and mostly too deep; formation energies were 0.5 eV off for Schottky and Frenkel pairs, nearly all in halides, and a like calculation of neutral oxygen vacancies was 0.8 eV off."}, "notes": ["Charges from +1 to −1 were calculated, in a supercell of 48 atoms whose images lie 10.2 Å apart. There, at one mean-value k-point, away from Γ, VASP relaxed eight defect structures with PBEsol, and then, with r²SCAN, the best at each charge that the defect held. A relaxation stops, often at its first step in the second functional, once it is predicted to gain under 4 meV more in the first or 8 meV in the second, and that gain is counted. One that runs out of steps may have up to 50 meV left. The size correction (after Kumagai and Oba) uses a static permittivity of 9.2 to 9.9 by axis.", "Only the nearest neighbours are listed, so longer bonds may be left out.", "The remaining notes are on the crystal's structure and ground state.", "r²SCAN puts Cu's and Ag's filled d levels too high, so such a compound's gap is typically 0.6 to 1.1 eV too narrow, and can close."], "structure": {"cell": {"a": 7.705, "b": 10.788, "c": 5.462, "beta": 135.1}, "sites": [["Cu", "2a", 0, 0, 0], ["Cu", "2b", 0, 0.2795, 0.5], ["Ga", "2a", 0, 0.5131, 0], ["Al", "2b", 0, 0.7711, 0.5], ["Se", "4c", 0.2442, 0.1417, 0.9971], ["S", "4c", 0.249, 0.8897, 0.5072]], "relaxed_in": "r²SCAN", "starting_structure": "a calculated one from the Materials Project"}, "values": {"host_band_gap_eV": 2.17, "stable_charges": [0, -1], "transition_levels": [{"charges": "0/-1", "above_valence_band_eV": 0.1, "below_conduction_band_eV": 2.07, "kind": "shallow acceptor"}], "formation_energy_with_fermi_level_at_valence_band_top_eV": {"0": 0.95, "-1": 1.05}, "formation_energy_with_fermi_level_in_mid_gap_eV": -0.03, "growth_for_these_energies": {"favours_the_defect": "most", "chemical_potentials_from_elements_at_0_K_eV": {"Mg": -2.6, "Al": -2.38}, "in_equilibrium_with": ["the phases into which the crystal would decompose, in its place", "solid CuAlS₂ from the Materials Project", "solid CuGaSe₂ from the Materials Project", "solid MgS from the Materials Project", "solid CuGaS₂ from the Materials Project", "solid Cu₂GaSe₃ from OQMD"]}}, "ground_state": {"method": "r²SCAN", "program": "our DFT code", "energy_above_hull_meV_per_atom": 30, "magnetic_order": "none"}, "notes_on_the_results": {"notes": ["Aligned by the mean electrostatic potential, HSE06's valence-band top lies 0.70 eV below r²SCAN's, and its conduction-band bottom 0.13 eV above r²SCAN's, whose gap is 1.34 eV with the supercell's settings. Unless it is said below, a deep level stays put while those edges move, so its depth changes by that edge's shift.", "The level (0/−1) is shallow: no deeper state of its hole was found by a search that began in PBEsol, and a hydrogen-like model with a calculated band mass of 0.65 free-electron masses binds it by roughly 0.098 eV.", "At a charge of −1, it has 2 S at 2.40 Å and 2 Se at 2.50 Å, where Al had 2 S at 2.28 Å and 2 Se at 2.39 Å.", "These energies put the crystal 30 meV per atom above its competing phases of other formulas, which is within the functional's error, so it is taken as level with them, which narrows the chemical potentials' range or fixes them.", "With the Fermi level less than 1.12 eV below the conduction-band bottom its energy is below zero, so it would form until it had pushed the Fermi level back."]}, "run_times": {"this_property": ["Our DFT code, r²SCAN single point (8 atoms, 75 k-points): 11 s on 4 vCPUs (Intel Xeon 6975P-C).", "Our DFT code, HSE06 single point with band energies (8 atoms, 112 k-points, bands at 3 k-points): 2.0 min on 16 vCPUs (AMD EPYC).", "Our DFT code, r²SCAN single point with band energies (8 atoms, 128 k-points, bands at 4 k-points): 14 s on 4 vCPUs (AMD EPYC).", "Our DFT code, r²SCAN DFPT Γ-point phonons, permittivity and Born charges with their ground state (8 atoms, 128 k-points, further k-points of its own for the field's response): 93 s on 16 vCPUs (AMD EPYC).", "pydefect, finite-size charge corrections, 7 runs: 2 to 3 s each on 4 vCPUs (AMD EPYC), summing to 20 s.", "Its runs, timed or not, include those on the perfect crystal, and any on an element, but not those behind its hull of competing phases."]}}